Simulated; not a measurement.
{"formula": "CaV2O5", "space_group": "Cmcm", "property": "refractive index and optical absorption", "method": {"name": "r²SCAN+U by independent particles, moved to HSE06's gap, without excitons, local fields, phonons or spin–orbit coupling", "program": "dft", "known_error": "We have no test on magnets, and in our tests on 54 other crystals with direct gaps over 1.2 eV, it missed the refractive index measured below the gap by 3% on average."}, "notes": ["In a magnet one shift for all transitions is crude, and those within an ion's own shell, which colour many such crystals, are missing.", "The onsets share the error of HSE06's gap. In our tests on seven magnetic oxides of Ti or V, HSE06's gap was 0.9 to 2.2 eV wider than the measured one.", "Coordinates of k are in the reciprocal axes of the conventional cell.", "The remaining notes are on the crystal's structure and ground state.", "r²SCAN+U can choose the wrong magnetic order, or give one to a crystal that really has none.", "A U can give moments to a compound with one d electron that really has none, as it does the metal SrVO₃, and VO₂, whose ions really pair."], "structure": {"cell": {"a": 3.744, "b": 11.037, "c": 11.163}, "sites": [["Ca", "4c", 0, 0.1016, 0.25], ["V", "8f", 0, 0.203, 0.5962], ["O", "4c", 0, 0.7126, 0.25], ["O", "8f", 0, 0.0577, 0.6181], ["O", "8f", 0, 0.2389, 0.0749]], "relaxed_in": "r²SCAN+U (U = 1 eV on V)", "starting_structure": "a calculated one from the Alexandria database"}, "values": {"refractive_index_at_long_wavelengths": 1.87, "electronic_permittivity": 3.5, "refractive_index_at_589_nm": 1.91, "refractive_index_at_589_nm_by_polarisation": {"along a": 1.84, "along b": 2.03, "along c": 1.87}, "birefringence_at_long_wavelengths": 0.189, "birefringence_at_589_nm": 0.192, "abbe_number": 29, "onset_of_direct_absorption_at_1_per_μm_eV": 3.58, "onset_above_band_gap_eV": 0.02, "onset_of_direct_absorption_at_10_per_μm_eV": 4.16, "direct_absorption_at_589_nm_per_μm": 0, "efficiency_of_an_ideal_solar_cell_0.5_μm_thick_by_direct_absorption_percent": 0.8}, "ground_state": {"method": "r²SCAN+U", "program": "dft", "energy_above_hull_meV_per_atom": 67, "magnetic_order": "antiferromagnetic"}, "notes_on_the_results": {"notes": ["Every transition is moved up by 1.65 eV, which makes the least direct gap 3.58 eV, as in HSE06. That is also its band gap, to within 0.02 eV.", "The transition across r²SCAN+U's least direct gap, at a point near k = (0.48, 0.25, 0.5), is weak: its Kane energy 2|p|²/m is 0.01 eV, as a mean over polarisations (0.02 along a, 0.01 along b and 0.01 along c). That is summed over the 2 transitions within about 0.03 eV of the lowest. No transition at that point up to 3.0 eV higher has a mean Kane energy of 1 eV.", "Some polarisation reaches 1 per μm at 3.58 eV, and at 4.03 eV all of them do, a spread of 0.44 eV. By axis, it is first reached at 3.58 eV along a, 3.58 eV along b and 4.02 eV along c.", "Up to 11 eV, the mean ε₂, smoothed, has peaks of 0.72 at 4.2 eV, 0.79 at 5.1 eV, 5.3 at 7.9 eV and 5.9 at 8.9 eV.", "The remaining notes are on the crystal's structure and ground state.", "The crystal lies 67 meV per atom above another structure of this formula, one from the Materials Project in space group Pmmn."]}, "run_times": {"this_property": ["HSE06 single point with band energies (16 atoms, 48 k-points, bands at 4 k-points, spin-polarised): 66 s on 16 vCPUs (AMD EPYC).", "r²SCAN+U single point with independent-particle optics, 2 runs (16 atoms, 180 k-points, spin-polarised): 38 s (1 k-point for the optics, 54 empty bands) and 26 min (80 empty bands) on 16 vCPUs (AMD EPYC).", "Together these used 7.3 vCPU-hours."]}}